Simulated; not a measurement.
{"formula": "TeSe", "space_group": "Cmcm", "property": "band gap", "method": {"name": "HSE06, without phonons or spin–orbit coupling", "program": "dft", "known_error": "In our tests HSE06 closed several narrow gaps, of up to 0.3 eV, and an optical one of 0.75 eV. A zero can also be false where the real crystal has a lower symmetry."}, "notes": ["The calculation keeps the crystal's symmetry, so it could miss a gap that needs orbitals or charges to order, or atoms to pair."], "caution": "The crystal's structure or ground state is in some doubt; see the notes after the results.", "structure": {"cell": {"a": 5.816, "b": 8.295, "c": 4.446}, "sites": [["Te", "4c", 0, 0.1275, 0.25], ["Se", "4c", 0, 0.6289, 0.25]], "relaxed_in": "r²SCAN+rVV10", "starting_structure": "a calculated one from the Alexandria database"}, "values": {"band_gap_eV": 0.0, "band_gap_with_spin_orbit_eV": null}, "measured": ["Measured on Se0.5Te0.5 (alloy, P3121): optical gap 0.75 eV (approximate, nominal composition, optical absorption)."], "ground_state": {"method": "r²SCAN+rVV10", "program": "dft", "energy_above_hull_meV_per_atom": 125, "band_gap_eV": 0.0, "band_gap_with_spin_orbit_eV": 0.0, "magnetic_order": "none"}, "notes_on_the_results": {"notes": ["HSE06 with spin–orbit coupling wasn't run, since so plain a metal would have no gap with it either.", "The remaining notes are on the crystal's structure and ground state.", "Another structure of this formula, one from the Materials Project in space group P1, whose strongest bonds, judged by their lengths, form chains, lies 123 meV per atom below the crystal."]}, "run_times": {"this_property": ["HSE06 single point with band energies (4 atoms, 180 k-points, bands at 9 k-points): 18 s on 16 vCPUs (AMD EPYC)."]}}